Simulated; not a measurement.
{"formula": "HfS2", "space_group": "R-3m", "property": "point defect", "of": {"defect": "interstitial S"}, "method": {"name": "HSE06 supercell at one k-point, with the atoms held where r²SCAN+rVV10 left them after a search in PBEsol, and corrected for its size", "program": "VASP 6.6.1, with our DFT code for the band gap and the permittivities, and pydefect 0.10.1 for the correction", "known_error": "This sort of defect wasn't checked systematically, but donors' levels deeper than 0.1 eV were 0.3 eV from measured ones on average, and anion vacancies' 0.5 eV."}, "notes": ["Charges from +2 to −2 were calculated, in a supercell of 48 atoms whose images lie 9.6 Å apart. There, at one mean-value k-point, away from Γ, VASP relaxed 19 defect structures with PBEsol, and then, with r²SCAN+rVV10, the best at each charge that the defect held. A relaxation stops, often at its first step in the second functional, once it is predicted to gain under 4 meV more in the first or 8 meV in the second, and that gain is counted. One that runs out of steps may have up to 50 meV left. The size correction (after Kumagai and Oba) uses a static permittivity of 5 to 36 by axis.", "Only its likeliest places were calculated, so a lower one may have been missed. Only the nearest neighbours are listed, so longer bonds may be left out.", "The remaining notes are on the crystal's structure and ground state.", "The gap in r²SCAN+rVV10 is typically 20 to 30% too narrow, by our tests."], "caution": "Some of these results are doubtful; see the notes after them.", "values": {"host_band_gap_eV": 1.82, "stable_charges": [2, 0], "transition_levels": [{"charges": "+2/0", "above_valence_band_eV": 0.53, "below_conduction_band_eV": 1.29}]}, "structure": {"cell": {"a": 3.632, "c": 35.655}, "sites": [["Hf", "6c", 0, 0, 0.0824], ["S", "6c", 0, 0, 0.2106], ["S", "6c", 0, 0, 0.3755]], "relaxed_in": "r²SCAN+rVV10", "starting_structure": "a calculated one from the Alexandria database"}, "ground_state": {"method": "r²SCAN+rVV10", "program": "our DFT code", "energy_above_hull_meV_per_atom": 0, "magnetic_order": "none"}, "notes_on_the_results": {"notes": ["VASP then ran HSE06 on five of the defect's structures and on the perfect cell, with the atoms held. Those are the states that were stable in r²SCAN or might become so, and the hybrid hasn't tested any other charge. The valence-band top is the perfect cell's highest level, moved by r²SCAN's step from its k-point to the true top, and the gap of 1.8 eV is HSE06's by our DFT code. These values leave out spin–orbit coupling, which hardly changes the ground state's gap.", "As the Fermi level rises through the gap, the defect's charge goes from +2 to 0. (+2/0) lies 0.53 eV above the valence-band top and 1.29 eV below the conduction-band bottom. It takes more than one electron at once (negative U), and there the charge +1 lies 0.40 eV higher. No negative state was found to be stable in the gap (though the crossing (0/−2) lies only 0.01 eV inside the conduction band).", "Counting from the valence-band top, the study from r²SCAN+rVV10's energies, in the same gap, has (+2/0) at 0.53 eV; (0/−2) at 1.78 eV.", "At a charge of 0, it has 1 S at 2.06 Å, and one S atom has moved 1.1 Å away from it. At a charge of +2, it has 2 S at 2.07 to 2.14 Å.", "At a charge of +2 and 0 at least one starting structure didn't settle, or rearranged the whole cell, and is left out. Not every starting structure settled in the search for a distortion that traps a hole at a charge of −2, so a lower state at a charge of −1 may have been missed."]}, "run_times": {"this_property": ["Our DFT code, r²SCAN single point, 2 runs (6 atoms): 6 s (100 k-points) and 9 s (338 k-points) on 4 vCPUs (AMD EPYC).", "Our DFT code, r²SCAN single point with band energies, 4 runs (6 atoms): from 6 s (100 k-points, bands at 39 k-points) to 9 s (100 k-points, bands at 61 k-points) on 4 vCPUs (AMD EPYC), summing to 29 s.", "Our DFT code, HSE06 single point with band energies, 2 runs (6 atoms, 128 k-points): 23 s (bands at 1 k-point) and 40 s (bands at 2 k-points) on 16 vCPUs (AMD EPYC).", "Our DFT code, r²SCAN DFPT Γ-point phonons, permittivity and Born charges with their ground state (6 atoms, 128 k-points, further k-points of its own for the field's response): 25 s on 16 vCPUs (AMD EPYC).", "pydefect, finite-size charge corrections, 25 runs: 2 to 6 s each on 4 vCPUs, summing to 75 s.", "Its runs, timed or not, include those on the perfect crystal, and the semilocal search for the defect's structures."]}}